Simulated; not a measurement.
{"guest": "P", "face": "Al₃Ta(110)", "about": "P in place of Al, from the face inwards. That bears on whether it gathers at the face of a growing film of Al3Ta, or is buried in it. The face was cut from the crystal with a = 3.85, c = 8.55 Å, with Al outermost.", "method": "Plane-wave PAW DFT in VASP 6.6.1, with its usual datasets at 450 eV. rev-vdW-DF2 made the structures, from the proposals of the learned potential PET-MAD. RPBE, BEEF-vdW and r²SCAN+rVV10 are single points on those, with all lengths scaled to each one's own lattice. The face is an ideal one, in a small cell with no other defect, and energies are electronic unless they say otherwise. The slab is Al42Ta12, 10.8 Å thick with its lowest 18 atoms held, in a cell of 0.70 nm² by 24.4 Å. Its k-mesh is 3×3 for structures and 4×4 shifted for energies, which are extrapolated from a Gaussian smearing of 0.2 eV, and have a dipole correction. The slab's runs have no spin, and each state was tested for a magnet from one start in rev-vdW-DF2. Against rev-vdW-DF2's, lengths are +0.9% in RPBE, +0.2% in BEEF-vdW, -0.5% in r²SCAN+rVV10. The guest is counted from PH3 less 3/2 H2, in the gas, and the atom that it replaces from solid Al, which needn't be in equilibrium with this compound.", "search": "One Al atom was replaced in each of 4 of its planes, which belong to 2 unlike sublattices. Energies are compared within each. At each site, PET-MAD relaxed 32 starts up to 1.5 Å off the site, and DFT the lowest one or two that stayed within 2.4 Å of it and left the other atoms on theirs. Any structure in which whole planes of the film had slid was set aside, even if lower, since these values are for the unfaulted film. The guest may be lower between the atoms, on top of the face, or where a neighbour has filled the site, none of which is sought here, and nor is any barrier.", "known_errors": ["Our check against measurements, mostly quoted ones, had only lone atoms in pure metals, with no halogen and only two on a lattice site. It added the interstitials' zero-point energies. For the deepest H's energy against the enthalpy of solution in the bulk, in 14 cases (H), rev-vdW-DF2 was off by a mean 0.11 eV (24% of their mean size), and by 21% in the changes between them, which met our mark. The first figure is 42% in RPBE, 52% in BEEF-vdW and 23% in r²SCAN+rVV10. For the face's state against the deepest, beside the enthalpy of segregation, in 15 cases (C, S, Si and H), rev-vdW-DF2 was off by a mean 0.29 eV (23% of their mean size), and by 56% in the changes between them, which missed our mark. The first figure is 25% in RPBE, 25% in BEEF-vdW and 30% in r²SCAN+rVV10. Those on a lattice site were off by 0.70 eV (50%) and 0.75 eV (79%), against measurements that we had marked beforehand as weak.", "In random samples, the differences between a case's states and tops moved by a mean 0.01 eV (1% of their mean size) and at most 0.10 eV, in 174 cases, with two more k-points each way in rev-vdW-DF2. Lone atoms' formation energies then moved by a mean 0.01 eV (1% of their mean size) and at most 0.14 eV, in 171 cases. The Bader charges' grid wasn't tested.", "Our DFT code, a second code with its own datasets, differed on the energies between states and tops by a mean 0.02 eV (1% of their mean size) and at most 0.14 eV, in 122 cases, and in r²SCAN+rVV10 by a mean 0.02 eV (1% of their mean size) and at most 0.15 eV, in 122 cases. It didn't repeat the formation energies.", "On lattice sites, a larger slab moved those differences in rev-vdW-DF2 by a mean 0.11 eV (13% of their mean size) and at most 0.53 eV, in 18 cases, and the formation energies by a mean 0.09 eV (5% of their mean size) and at most 0.59 eV, in 20 cases.", "Between the atoms, a larger slab moved those differences in rev-vdW-DF2 by a mean 0.08 eV (4% of their mean size) and at most 0.37 eV, in 9 cases, and the formation energies by a mean 0.05 eV (4% of their mean size) and at most 0.20 eV, in 9 cases.", "With three times the starts, on the same potential, 1 of 119 states and 1 of 15 tops were new or over 0.05 eV lower."], "sites": [{"site_under_the_outermost_atoms_Å": 0.0, "sublattice": "A", "the_guest_lies": "in the site", "formation_energy_eV": {"rev-vdW-DF2": -0.56, "RPBE": -0.09, "BEEF-vdW": -0.4, "r²SCAN+rVV10": -0.43, "range": "0.47 eV, 127% of their mean size", "signs": "agree"}, "energy_over_that_at_5.3_Å_eV": {"rev-vdW-DF2": -0.9, "RPBE": -1.03, "BEEF-vdW": -1.04, "r²SCAN+rVV10": -1.11, "range": "0.21 eV, 21% of their mean size", "signs": "agree"}, "in_rev-vdW-DF2": {"move_off_the_site_Å": 0.14, "height_over_the_clean_face's_outermost_atoms_Å": -0.14, "nearest_neighbours_Å": {"Al": [2.51, 2.71, 2.71, 2.72, 2.72], "Ta": [2.76, 2.76]}, "bader_charge_e": -1.62, "largest_move_of_a_film_atom_Å": 0.05, "it_and_its_neighbours_Å": "P 0.00 0.00 -0.14; Al 0.00 0.00 -2.65; Al -0.01 -2.70 -0.03; Al 0.01 2.71 -0.03; Al -2.17 -1.36 -1.06; Al 2.17 1.36 -1.06; Ta 2.11 -1.36 -1.28; Ta -2.11 1.36 -1.28"}}, {"site_under_the_outermost_atoms_Å": 1.1, "sublattice": "B", "the_guest_lies": "in the site", "formation_energy_eV": {"rev-vdW-DF2": 0.02, "RPBE": 0.59, "BEEF-vdW": 0.28, "r²SCAN+rVV10": 0.29, "range": "0.57 eV, 193% of their mean size", "signs": "too near zero to tell"}, "energy_over_that_at_4.0_Å_eV": {"rev-vdW-DF2": -0.09, "RPBE": -0.08, "BEEF-vdW": -0.1, "r²SCAN+rVV10": -0.12, "range": "0.04 eV, of values near zero", "signs": "agree"}, "in_rev-vdW-DF2": {"move_off_the_site_Å": 0.04, "height_over_the_clean_face's_outermost_atoms_Å": -1.09, "nearest_neighbours_Å": {"Ta": [2.59, 2.59, 2.78], "Al": [2.78, 2.78, 2.78, 2.78, 3.01, 3.01, 3.01, 3.01]}, "bader_charge_e": -1.36, "largest_move_of_a_film_atom_Å": 0.14, "it_and_its_neighbours_Å": "P 0.00 0.00 -1.09; Ta 0.00 2.58 -1.28; Ta 0.00 -2.58 -1.28; Ta 0.00 0.00 -3.87; Al 2.17 1.35 -0.01; Al 2.17 -1.35 -0.01; Al -2.17 -1.35 -0.01; Al -2.17 1.35 0.00; Al 2.19 1.36 -2.66; Al -2.19 1.36 -2.65; Al 2.19 -1.36 -2.66; Al -2.19 -1.36 -2.66"}}, {"site_under_the_outermost_atoms_Å": 4.0, "sublattice": "B", "the_guest_lies": "in the site", "formation_energy_eV": {"rev-vdW-DF2": 0.11, "RPBE": 0.67, "BEEF-vdW": 0.38, "r²SCAN+rVV10": 0.41, "range": "0.56 eV, 143% of their mean size", "signs": "agree"}, "in_rev-vdW-DF2": {"move_off_the_site_Å": 0.03, "height_over_the_clean_face's_outermost_atoms_Å": -3.99, "nearest_neighbours_Å": {"Ta": [2.51, 2.55, 2.62, 2.62], "Al": [2.91, 2.91, 2.91, 2.91, 2.91, 2.91, 2.91, 2.91]}, "bader_charge_e": -1.3, "largest_move_of_a_film_atom_Å": 0.23, "it_and_its_neighbours_Å": "P 0.00 0.00 -3.99; Ta 0.00 0.00 -1.49; Ta 0.00 0.00 -6.54; Ta 0.00 2.62 -4.00; Ta 0.00 -2.62 -4.00; Al 2.20 -1.36 -2.66; Al 2.20 1.36 -2.66; Al -2.20 -1.36 -2.66; Al -2.20 1.36 -2.66; Al 2.19 1.36 -5.35; Al 2.19 -1.36 -5.35; Al -2.19 1.36 -5.35; Al -2.19 -1.36 -5.35"}}, {"site_under_the_outermost_atoms_Å": 5.3, "sublattice": "A", "the_guest_lies": "in the site", "formation_energy_eV": {"rev-vdW-DF2": 0.35, "RPBE": 0.94, "BEEF-vdW": 0.65, "r²SCAN+rVV10": 0.68, "range": "0.59 eV, 90% of their mean size", "signs": "agree"}, "in_rev-vdW-DF2": {"move_off_the_site_Å": 0.0, "height_over_the_clean_face's_outermost_atoms_Å": -5.34, "nearest_neighbours_Å": {"Al": [2.7, 2.72, 2.72, 2.73, 2.95, 2.95, 2.95, 2.96], "Ta": [2.78, 2.78, 2.79, 2.79]}, "bader_charge_e": -1.44, "largest_move_of_a_film_atom_Å": 0.09, "it_and_its_neighbours_Å": "P 0.00 0.00 -5.34; Al 0.00 0.00 -2.64; Al 0.00 -2.72 -5.34; Al 0.00 2.72 -5.34; Al 0.00 0.00 -8.07; Ta -2.08 -1.31 -6.63; Ta 2.08 1.31 -6.63; Ta 2.09 -1.31 -4.03; Ta -2.09 1.32 -4.03; Al -2.20 1.39 -6.73; Al 2.20 -1.39 -6.73; Al -2.20 -1.39 -3.94; Al 2.20 1.39 -3.94"}}], "run_times": ["rev-vdW-DF2 single points on a crystal at several volumes in VASP, 2 runs (1 to 4 atoms): 364 to 444 s each on 16 vCPUs (AMD EPYC).", "RPBE single points on a crystal at several volumes in VASP, 2 runs (1 to 4 atoms): 19 to 73 s each on 16 vCPUs (AMD EPYC).", "BEEF-vdW single points on a crystal at several volumes in VASP, 2 runs (1 to 4 atoms): 347 to 571 s each on 16 vCPUs (AMD EPYC).", "r²SCAN+rVV10 single points on a crystal at several volumes in VASP, 2 runs (1 to 4 atoms): 100 to 232 s each on 16 vCPUs (AMD EPYC).", "a search with the learned potential PET-MAD, 5 runs (54 atoms): 31 to 45 s each on 16 vCPUs (AMD EPYC, Intel Xeon).", "rev-vdW-DF2 relaxation of a slab in VASP, with the learned potential PET-MAD choosing the steps, 6 runs (54 atoms): 319 to 472 s each on 16 vCPUs (AMD EPYC, Intel Xeon).", "rev-vdW-DF2 single point on a slab in VASP, with Bader's charges by critic2, 5 runs (54 atoms): 204 to 446 s each on 16 vCPUs (AMD EPYC, Intel Xeon).", "RPBE, BEEF-vdW and r²SCAN+rVV10 single points on a slab in VASP, 5 runs (54 atoms): 1,020 to 1,306 s each on 16 vCPUs (AMD EPYC, Intel Xeon).", "rev-vdW-DF2 test for spin in VASP, 5 runs (54 atoms): 591 to 876 s each on 16 vCPUs (AMD EPYC, Intel Xeon).", "rev-vdW-DF2 relaxation of a molecule, and its single points in four functionals, in VASP, 2 runs (2 to 4 atoms): 132 to 197 s each on 16 vCPUs (AMD EPYC)."]}